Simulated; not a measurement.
{"material": "amorphous As₃₉Se₅₅S₆", "family": "selector and phase-change alloys", "design": {"base": "Se", "second": "As", "second_percent": 39, "third": "S", "third_percent": 6, "fourth": null, "fourth_percent": 0}, "nominal_atomic_percent": {"As": 39.0, "S": 6.0, "Se": 55.0}, "method": "One cell of this glass, which learned potentials quenched from the melt and DFT then relaxed. One cell's values scatter about the glass's. The melts were cooled under a load, which was chosen to bring six trial glasses near their measured densities. So fast a quench leaves more disorder than a real glass has, and the composition may really crystallise or unmix. VASP then calculated the cells in r²SCAN+rVV10 at one k-point, without spin. A cell counts as relaxed if no force is over 0.15 eV/Å. A learned potential proposes how the ions follow a strain or a field, and directions in which it slides are pinned. That can leave one cell's modulus a fifth too high. The moduli are Voigt's averages, an upper bound. Neighbours are counted within 0.4 Å of the sum of their covalent radii but not across four-membered rings, and their means are over the atoms. The mean bond length averages each kind of bond's median. The formation energy is from the elements' crystals and molecules, whose runs had their own cutoff and k-meshes, with no correction. The electrons' responses are plain r²SCAN's. The spectrum is of independent electrons on a finer mesh, with the empty bands raised by HSE06's shift. Tauc's line is fitted where α is 100,000 to 400,000 per cm. The index is at 1550 nm, from that spectrum alone. The index leaves out the defects' absorption, below the Tauc gap or under 0.25 eV in r²SCAN. A nearly gapless cell's index can be a fifth from the others'.", "check_against_measurements": {"summary": "Against measurements on chalcogenide films and glasses, this method's mean error, and its root-mean-square error in a change, were: density 3% low and 4% (32 cases, and 1 with no value); Young's modulus 14% low and 20% (32 cases); index 7% high and 11% (18 cases); dielectric constant κ 4% high and 24% (8 cases, and 2 with no value); Tauc gap 22% low and 29% (27 cases). Over amorphous materials of all sorts, they were 1% high and 2% for 50 bond lengths, and 1% high and 13% for 53 coordination numbers. Between like materials the Tauc gap did no better than predicting no change. There were too few cases to judge dielectric constant κ. No formation energy or thermal conductivity was compared.", "properties": {"density": {"bar": "met", "least_change_taken_as_resolved": "10%"}, "Young's modulus": {"bar": "missed, with an error in a change of 20%, against a bar of 13% and 44% for predicting no change", "least_change_taken_as_resolved": "22%"}, "refractive index": {"bar": "missed, with an error in a change of 11%, against a bar of 3.5% and 22% for predicting no change", "least_change_taken_as_resolved": "13%"}, "mean bond length": {"bar": "missed, with an error in a change of 2.7% among films, against a bar of 2% and 22% for predicting no change", "least_change_taken_as_resolved": "4%"}, "mean coordination number": {"bar": "missed, with an error in a change of 13% (15% among films), against a bar of 10% and 69% for predicting no change", "least_change_taken_as_resolved": "17%"}}, "failed": {"Tauc gap, between like materials": "an error in a change of 29%, against a bar of 9% and 24% for predicting no change"}}, "atoms_in_the_cell": {"As": 40, "S": 6, "Se": 56}, "density_g_per_cm3": 4.36, "youngs_modulus_gpa": 17.638, "mean_coordination": 2.392, "mean_bond_length_angstrom": 2.414, "formation_energy_ev_per_atom": -0.041, "static_dielectric_constant": 12.578, "refractive_index": 2.889, "tauc_gap_ev": 1.578, "bulk_modulus_gpa": 15.161, "shear_modulus_gpa": 6.752, "electronic_dielectric_constant": 7.981, "hse06_gap_between_levels_at_gamma_ev": 1.483, "failures": [], "structure_from_the_learned_potential": {"cubic_cell_side_angstrom": 14.329, "positions_angstrom": {"As": [[11.566, 5.087, 0.015], [0.463, 11.726, 9.006], [13.557, 4.477, 9.988], [11.814, 3.193, 6.723], [5.541, 7.392, 13.16], [9.94, 11.992, 2.567], [4.857, 14.169, 12.951], [1.29, 2.591, 5.462], [4.365, 1.058, 6.823], [7.207, 8.476, 7.996], [10.272, 10.239, 6.884], [11.95, 9.729, 0.792], [3.841, 4.52, 0.921], [14.059, 9.659, 6.216], [6.31, 11.276, 1.476], [6.028, 10.991, 12.372], [1.69, 8.55, 12.291], [0.587, 1.792, 2.061], [7.475, 8.558, 4.457], [5.361, 7.515, 2.178], [11.461, 3.617, 3.033], [7.372, 2.265, 12.714], [12.529, 13.347, 0.513], [9.678, 1.106, 10.171], [2.621, 13.579, 6.652], [1.663, 8.081, 3.782], [9.119, 0.232, 6.655], [3.863, 7.607, 9.586], [11.2, 6.724, 8.291], [1.101, 4.029, 13.463], [8.385, 8.301, 11.739], [12.506, 9.507, 4.274], [4.161, 3.298, 11.375], [2.448, 7.272, 0.123], [9.43, 4.071, 6.51], [8.009, 3.18, 1.793], [12.812, 9.356, 11.739], [14.299, 13.269, 3.8], [13.254, 0.252, 11.24], [2.922, 5.769, 6.777]], "S": [[6.206, 2.424, 2.997], [7.461, 8.404, 13.834], [3.238, 9.421, 10.925], [7.711, 0.617, 11.21], [3.551, 2.986, 9.213], [7.341, 7.102, 6.175]], "Se": [[1.982, 0.187, 3.236], [14.206, 7.406, 11.145], [2.039, 9.113, 1.583], [3.67, 2.721, 5.235], [7.827, 10.482, 10.848], [13.395, 3.453, 12.169], [9.008, 3.782, 11.703], [14.316, 14.07, 13.359], [0.337, 10.371, 12.961], [4.527, 12.849, 1.986], [10.846, 12.133, 4.745], [14.009, 11.941, 1.795], [4.948, 12.723, 11.039], [10.721, 8.346, 5.449], [9.427, 2.35, 3.535], [1.776, 13.771, 8.888], [12.844, 12.426, 10.222], [13.481, 11.845, 6.968], [12.984, 0.894, 3.214], [3.455, 12.669, 14.246], [9.842, 9.638, 1.948], [10.994, 0.226, 12.048], [9.372, 13.46, 8.78], [3.953, 5.69, 2.999], [12.319, 2.642, 9.029], [11.938, 2.808, 0.812], [1.553, 10.292, 4.761], [5.876, 5.154, 14.114], [6.503, 6.9, 10.987], [0.385, 6.074, 0.288], [8.12, 2.304, 7.454], [4.822, 9.027, 7.892], [4.667, 12.226, 6.781], [0.957, 4.454, 6.983], [11.409, 0.942, 6.14], [4.682, 2.277, 1.429], [7.634, 12.129, 3.292], [10.747, 5.784, 2.193], [5.091, 9.047, 3.999], [2.472, 5.074, 11.799], [7.3, 12.392, 13.889], [5.552, 13.882, 5.321], [13.686, 7.39, 3.745], [10.468, 8.845, 9.062], [1.819, 7.321, 8.257], [7.5, 6.717, 2.841], [9.225, 5.345, 8.548], [8.48, 1.328, 0.3], [11.362, 8.178, 13.366], [2.982, 1.373, 12.169], [9.242, 5.177, 13.547], [4.616, 4.673, 8.263], [7.837, 10.525, 6.881], [0.901, 3.786, 3.4], [11.497, 11.528, 13.561], [11.793, 6.098, 10.568]]}}, "structure_relaxed_by_dft": {"cubic_cell_side_angstrom": 14.258, "positions_angstrom": {"As": [[11.606, 5.176, 14.214], [0.42, 11.731, 8.946], [13.388, 4.61, 9.989], [11.695, 3.278, 6.799], [5.436, 7.226, 12.995], [9.962, 12.03, 2.447], [4.797, 14.162, 12.942], [1.43, 2.398, 5.473], [4.489, 0.882, 6.938], [7.146, 8.274, 7.839], [10.137, 10.206, 6.852], [11.843, 9.608, 0.812], [3.841, 4.395, 0.987], [13.961, 9.743, 6.151], [6.426, 11.272, 1.448], [5.81, 10.969, 12.329], [1.773, 8.588, 12.27], [0.774, 1.699, 2.047], [7.54, 8.523, 4.349], [5.385, 7.457, 2.098], [11.524, 3.759, 3.055], [7.49, 2.296, 12.612], [12.434, 13.293, 0.492], [9.562, 0.914, 9.971], [2.641, 13.457, 6.791], [1.78, 8.141, 3.859], [9.089, 0.248, 6.459], [3.743, 7.436, 9.555], [10.977, 6.682, 8.285], [1.104, 4.102, 13.426], [8.225, 8.289, 11.552], [12.457, 9.546, 4.19], [4.14, 3.283, 11.349], [2.502, 7.272, 0.22], [9.275, 4.053, 6.429], [8.008, 3.095, 1.766], [12.748, 9.3, 11.751], [14.14, 13.148, 3.793], [13.086, 0.235, 11.151], [2.838, 5.669, 6.738]], "S": [[6.243, 2.309, 3.036], [7.289, 8.368, 13.649], [3.193, 9.404, 10.744], [7.577, 0.681, 11.04], [3.564, 2.975, 9.173], [7.41, 6.973, 5.98]], "Se": [[2.004, 0.059, 3.346], [14.255, 7.456, 11.132], [2.081, 9.147, 1.62], [3.811, 2.602, 5.358], [7.433, 10.391, 10.627], [13.364, 3.481, 12.118], [9.163, 3.76, 11.611], [14.186, 14.116, 13.283], [0.329, 10.349, 12.948], [4.49, 12.687, 2.037], [10.963, 12.132, 4.597], [13.931, 11.862, 1.748], [4.747, 12.729, 11.01], [10.721, 8.342, 5.416], [9.518, 2.405, 3.503], [1.631, 13.841, 8.938], [12.72, 12.311, 10.215], [13.386, 11.933, 6.921], [12.958, 0.855, 2.996], [3.414, 12.617, 14.238], [9.694, 9.674, 1.915], [10.807, 0.123, 11.927], [9.047, 13.264, 8.533], [3.958, 5.664, 3.014], [11.994, 2.829, 9.145], [12.089, 2.937, 0.87], [1.61, 10.379, 4.791], [5.883, 5.105, 14.141], [6.492, 6.678, 10.874], [0.398, 6.164, 0.348], [8.018, 2.246, 7.353], [4.718, 8.564, 7.661], [4.669, 12.078, 7.17], [0.989, 4.224, 7.038], [11.426, 1.027, 6.196], [4.684, 2.158, 1.514], [7.691, 12.382, 3.175], [10.851, 5.906, 2.161], [5.188, 9.06, 3.883], [2.491, 5.119, 11.751], [7.207, 12.422, 13.711], [5.538, 13.481, 5.46], [13.787, 7.38, 3.93], [10.316, 8.881, 8.968], [1.709, 7.228, 8.193], [7.561, 6.707, 2.67], [8.997, 5.308, 8.502], [8.594, 1.295, 0.269], [11.238, 8.075, 13.319], [2.888, 1.439, 12.203], [9.267, 5.122, 13.505], [4.617, 4.672, 8.253], [7.669, 10.373, 6.721], [1.023, 3.668, 3.469], [11.463, 11.41, 13.474], [11.622, 6.222, 10.583]]}}, "run_times": ["melt and quench on a learned NEP in LAMMPS, and an anneal on PET-MAD-S 1.6, 6 runs (98 to 102 atoms): 740 to 1,460 s each on 4 vCPUs (AMD EPYC, Intel Xeon).", "r²SCAN+rVV10 relaxation in VASP, 6 runs (98 to 102 atoms): 590 to 2,590 s each on 16 vCPUs (AMD EPYC, Intel Xeon).", "r²SCAN response to a field in VASP, 4 runs (98 to 102 atoms): 1,636 to 4,001 s each on 16 vCPUs (AMD EPYC).", "r²SCAN+rVV10 force constants in VASP, 4 runs (98 to 102 atoms): 665 to 765 s each on 16 vCPUs (AMD EPYC).", "r²SCAN+rVV10 elastic constants in VASP, 6 runs (98 to 102 atoms): 695 to 1,268 s each on 16 vCPUs (AMD EPYC, Intel Xeon).", "HSE06 levels in VASP, 4 runs (98 to 102 atoms): 170 to 254 s each on 16 vCPUs (AMD EPYC, Intel Xeon).", "r²SCAN optical spectrum in VASP, 4 runs (98 to 102 atoms): 418 to 776 s each on 16 vCPUs (AMD EPYC, Intel Xeon)."]}